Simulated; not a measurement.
{"formula": "K3Bi2PaO9", "space_group": "P-3m1", "property": "effective masses", "method": {"name": "r²SCAN without spin–orbit coupling or phonons, as the bare bands' conductivity masses, averaged over each edge's carriers at 300 K", "program": "The DFT code and BoltzTraP2 26.3.1"}, "notes": ["A carrier's mass is the harmonic mean over directions.", "The distance to the next band is the least at one k-point, among the states within 0.1 eV of the edge.", "In reality an actinide's 5f bands are much changed by spin–orbit coupling and by correlation, which are left out, so the figures for any edge that is made of them are only a rough guide.", "The remaining notes are on the crystal's structure and ground state.", "Few compounds of Pa have been made, so a missing competing phase is likelier than usual.", "Where empty 5f levels set the gap, that in r²SCAN can be far narrower than a hybrid functional's, and we haven't tested it against measurement."], "caution": "Some of these results are doubtful; see the notes after them.", "structure": {"cell": {"a": 5.976, "c": 7.347}, "sites": [["K", "1a", 0, 0, 0], ["K", "2d", "1/3", "2/3", 0.3242], ["Bi", "2d", "1/3", "2/3", 0.837], ["Pa", "1b", 0, 0, 0.5], ["O", "3e", 0.5, 0, 0], ["O", "6i", 0.1685, 0.8315, 0.6707]], "relaxed_in": "r²SCAN", "starting_structure": "a calculated one from the Alexandria database"}, "values": {"electron_mass_mₑ": 0.26, "electron_masses_by_direction_mₑ": {"in the ab plane": 0.19, "along c": 0.9}, "electron_density_of_states_mass_mₑ": 0.3, "effective_density_of_conduction_states_at_300_K_per_cm3": 4.2e+18, "conduction_bottom_at": "Γ", "distance_to_the_next_conduction_band_eV": 3.24, "hole_mass_mₑ": 3.2, "hole_masses_by_direction_mₑ": {"in the ab plane": 2.6, "along c": 5.6}, "hole_density_of_states_mass_mₑ": 8.3, "effective_density_of_valence_states_at_300_K_per_cm3": 6e+20, "valence_top_at": "A", "distance_to_the_next_valence_band_eV": 0.0}, "ground_state": {"method": "r²SCAN", "program": "dft", "energy_above_hull_meV_per_atom": 24, "magnetic_order": "none"}, "notes_on_the_results": {"notes": ["HSE06 puts the valence top at K, so the holes' masses may differ from these.", "With spin–orbit coupling the valence top is at Γ, so the holes' masses may differ from these.", "The gap of these bands, 0.38 eV, is well under HSE06's with spin–orbit coupling, 1.00, so a light band's mass is probably too light."], "on_the_method": {"known_error": "We have no test on bands as narrow as its holes', whose masses depend strongly on the functional, and whose real carriers often hop as small polarons."}}, "run_times": {"this_property": ["r²SCAN single point with band energies (15 atoms, 135 k-points, bands at 38 k-points): 14 s on 4 vCPUs (Intel Xeon).", "r²SCAN single point with band energies, 5 runs (15 atoms, 135 k-points): from 11 s (bands at 106 k-points) to 21 s (bands at 228 k-points) on 16 vCPUs (Intel Xeon), summing to 85 s.", "BoltzTraP2, band interpolation and Boltzmann transport (15 atoms, 5 bands, 593 irreducible k-points): 25 s on 4 vCPUs (AMD EPYC).", "Together these used 25 vCPU-minutes."]}}